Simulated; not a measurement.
{"formula": "K2SmMoO4(PO4)", "space_group": "Ibca", "property": "lattice thermal conductivity", "of": {"temperature_K": 600}, "method": {"name": "the phonons' Boltzmann equation with three-phonon, four-phonon and isotope scattering, and wave-like tunnelling between branches, on forces from r²SCAN", "program": "Our DFT code, phono3py 4.13 and FourPhonon 1.3, with our own scripts for the force constants", "known_error": "In our tests near 300 K, some in PBEsol, crystals that were too anharmonic for this method or had imaginary modes came out at 0.3 to 4 times the measured value."}, "notes": ["An element's sites are numbered in the order in which the structure lists them.", "Wavevectors q are in the reciprocal axes of the conventional cell.", "Our tests of these vibrations against measurement had no crystal with a partly filled 4f shell in the core.", "The remaining notes are on the crystal's structure and ground state.", "Sm is calculated as trivalent, with its 4f electrons held in the core, so their moment and levels are left out. Its PAW file is pslibrary's, regenerated with an added f projector that was set by agreement with VASP.", "Sm's empty 4f level may really lie below the conduction band, and narrow the gap.", "The gap in r²SCAN is usually too narrow, unless a real 4f level lies inside it."], "caution": "Some of these results are doubtful; see the notes after them.", "values": {"conductivity_W_per_m_K": null}, "structure": {"cell": {"a": 7.016, "b": 12.304, "c": 19.767}, "sites": [["K", "16f", 0.0324, 0.0788, 0.1556], ["Sm", "8d", 0.25, 0.325, 0], ["Mo", "8e", 0, 0.25, 0.3328], ["P", "8d", 0.25, 0.0705, 0], ["O", "16f", 0.0541, 0.1363, 0.7829], ["O", "16f", 0.0796, 0.1494, 0.0091], ["O", "16f", 0.2052, 0.2211, 0.3835], ["O", "16f", 0.2284, 0.0036, 0.5618]], "relaxed_in": "r²SCAN", "starting_structure": "a measured one from the Crystallography Open Database"}, "ground_state": {"method": "r²SCAN", "program": "our DFT code", "energy_above_hull_meV_per_atom": 0, "magnetic_order_without_4f_moments": "none"}, "notes_on_the_results": {"notes": ["The conductivity isn't settled, since the calculation gives its phonons a mean width of 17.9% of their frequencies, counting none as over 100%, which is too wide for the method, whose limit is 8%. That width may be the method's error, since the crystal has stiff bonds, with phonons up to 1137 cm⁻¹, and where such bonds swing, as in a molecular ion, this method can overstate four-phonon scattering. Without four-phonon scattering, whose calculated rates are unsure once they are so high, the mean width would be 6.9%. The fitted force constants give no imaginary phonon.", "The solution itself came to 0.61 W/(m K), as a mean over directions. That and the figures below may be far off, and count as no values. In our tests, crystals that were too anharmonic mostly came out at 0.4 to 0.9 times their measured conductivities, but CuI at 4 times. The force constants were fitted to the forces in 36 randomly displaced supercells, with Born charges found by perturbation theory in our DFT code with r²SCAN.", "By direction, the solution came to 0.58 W/(m K) along a, 0.64 along b and 0.60 along c.", "The heat capacity is 2.28 MJ/(m³ K). In displacements as large as classical thermal motion's, the cubic forces are 20% of the harmonic ones. The strongest bonds set that figure, which says little of a loosely held atom. Over all the modes, most of which carry little heat, the phonons' widths are on average 17.9% of their frequencies, and would be 6.9% without four-phonon scattering. Four-phonon collisions make 42% of the scattering of those that carry the heat.", "Half of the heat is carried by phonons below 206 cm⁻¹, and nine tenths below 1009, in a spectrum that reaches 1137 and whose widest gap runs from 643 to 787. Half is carried by free paths of over 0.72 nm, in modes that hold 4.1% of the heat capacity. Half is carried by phonons that are faster than 1.4 km/s, and half by those that live longer than 0.44 ps. These medians follow whichever modes still carry the heat, so more scattering can raise them.", "By frequency, in steps of 200 cm⁻¹ from zero, the shares of the heat are 50, 11, 8, 8, 11 and 13%. By branch, counted from the lowest at each wavevector, the first 6 carry 12, 9, 5, 3, 1 and 1%, and the other 150 together 69%.", "These are the 8 modes with the largest shares of the heat on this mesh of 90 wavevectors, each with its number of equivalent wavevectors, its frequency, speed and lifetime, and their joint share: branch 3 at q = (0, 0, 1/3), ×2, 27 cm⁻¹, 4.5 km/s, 2.3 ps, 3.5%; branch 1 at q = (0, 0, 1/3), ×2, 10 cm⁻¹, 1.6 km/s, 16 ps, 2.9%; branch 1 at q = (1/5, 0, 1/3), ×4, 26 cm⁻¹, 2.6 km/s, 1.5 ps, 2.5%; branch 2 at q = (0, 1/3, 1/3), ×4, 28 cm⁻¹, 2.8 km/s, 1.0 ps, 1.9%; branch 2 at q = (1/5, 0, 0), ×2, 25 cm⁻¹, 2.3 km/s, 2.1 ps, 1.8%; branch 2 at q = (1/5, 0, 1/3), ×4, 27 cm⁻¹, 2.2 km/s, 1.1 ps, 1.4%; branch 2 at q = (0, 0, 1/3), ×2, 10 cm⁻¹, 1.7 km/s, 5.7 ps, 1.2%; branch 1 at q = (0, 1/3, 1/3), ×4, 24 cm⁻¹, 1.8 km/s, 1.5 ps, 1.2%. The modes nearest Γ also stand for the longer waves that the mesh misses, so their shares, and those of the lowest frequencies, depend on the mesh. The four-phonon rates are sampled at random, so the lifetime and share of a mode that is scattered mostly that way can be far off.", "It would be 34% higher without four-phonon scattering, the same with one isotope of each element, and the same by relaxation times, which treat every collision as resisting the flow. Tunnelling between modes gives 74% of it, or 0.45 W/(m K), which is left out of the shares of the heat above. In grains of 100 nm, whose walls scatter every phonon, it is 0.61 W/(m K), or 100% as much. That includes 0.45 W/(m K) of tunnelling, which was calculated again with the walls' scattering added to the modes' widths. Of the heat in those grains, tunnelling aside, half is carried below 246 cm⁻¹ and nine tenths below 1009, and the lowest three branches carry 25%. With tunnelling, the conductivity within such a grain is 0.58 W/(m K) along a, 0.64 along b and 0.59 along c. Tunnelling isn't calculated again for the mean values without four-phonon scattering and with one isotope of each element, but is held at 0.45 W/(m K).", "By the fitted force constants, the lowest optical mode at Γ is 45 cm⁻¹, with 38% of its kinetic energy on O (21% on O1 and 11% on O3), 37% on Mo and 17% on Sm; and the lowest mode of the waves that double the cell, at the zone-boundary point q = (0, 0, 1), is 20 cm⁻¹, moving the atoms mostly along b, with 33% of its kinetic energy on Sm, 26% on O, 19% on Mo and 15% on K. Under 40 cm⁻¹ the fit can be off by tens of cm⁻¹, and can hide a weak instability. A mode can be low because its atoms are heavy, so these shares needn't show which atom is held most loosely.", "At 600 K its phonons are strongly damped. Heat then also shifts their frequencies, which is left out, and can change the value by a third or more. The widths and the four-phonon share may be too high, and the conductivity too low, since the crystal has stiff bonds, with phonons up to 1137 cm⁻¹, and where such bonds swing, as in a molecular ion, this method can overstate four-phonon scattering. The 4f levels of Sm, which scatter phonons and hold heat in a real crystal, are left out.", "In its harmonic spectrum, by frozen waves, a mode at Γ or on the zone's boundary is too soft, beside the calculation's noise, to be sure of its frequency or that it's real."]}, "run_times": {"this_property": ["Drawing of randomly displaced supercells: 4 s on 4 vCPUs (Intel Xeon).", "Our DFT code, r²SCAN single point, 40 runs: from 8 s (156 atoms, 1 k-point) to 2.3 min (260 atoms, 4 k-points) on 16 vCPUs, summing to 28 min.", "Our DFT code, r²SCAN DFPT permittivity and Born charges with their ground state (52 atoms, 16 k-points): 6.3 min on 16 vCPUs (AMD EPYC).", "phono3py and FourPhonon, phonon Boltzmann transport with three-phonon scattering and randomly sampled four-phonon processes, after a fit of force constants to given forces (52 atoms, 90 three-phonon q-points): 16 min on 16 vCPUs (AMD EPYC).", "Together these used 13 vCPU-hours."]}}